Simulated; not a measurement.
{"film": "amorphous In–Ga oxide (In:Ga = 1:5)", "defect": "one added H", "method": "Plane-wave PAW DFT in VASP 6.6.1, with the potentials In_d, Ga_d_GW, Zn, O and H, at 450 eV, in a periodic amorphous cell of about 72 metal atoms, made self-consistent at the one k-point (¼, ¼, ¼). Each run begins with a rough one in PBEsol, which in a charged cell gives a BRMIX warning, as it starts from neutral atoms. Every run is a single point at a structure that r²SCAN relaxed in our DFT code, in a cell that a learned potential had quenched. A defect's structure is a minimum from a search about one site. It needn't be the lowest there, nor its charge the stable one. The cell has one defect for about 100 O, and a uniform background cancels any charge. Its O are matched to the perfect film's by the least movement, which also names any vacant site, and a distance from the defect is from the nearest of that site and its H. r²SCAN and LAK are meta-GGAs, and HSE06 is a screened hybrid. A shift is a core electron's binding energy, as XPS sees it, less its element's mean in the perfect cell. An initial-state shift has no hole, and is that of the depth of r²SCAN's 1s level, for the metals too. A shift with the hole comes from the cost in total energy of taking an electron from one atom's O 1s, In 3d, Ga 2p or Zn 2p shell and out of the cell, while the valence electrons relax, without spin, and the atoms and the other core electrons are held. That cost less the 1s level's depth is set against its mean over eight O, or two atoms of that metal, drawn at random from the perfect cell, and the difference is added to the initial-state shift. A defect's cell is aligned with the perfect one on the levels of the half of the atoms that lie furthest from the defect. The atoms described are any hydroxyl's O, the nearest metal to any H on metal and, where electrons are trapped, the nearby metal or pair of metals whose spheres gain most s electrons in r²SCAN. Beside an H, those must also match the metals that hold the electrons in our DFT code. If that leaves no O or no metal, the most changed one is added, which is that within 4 Å whose 1s level the defect moves most, up or down. In, Ga and Zn count as bonded to O within 2.65, 2.35 and 2.5 Å, and to H within 2.45, 2.2 and 2.25, and H to O within 1.3.", "film's_making": "The film is modelled by 8 cubic, periodic and stoichiometric cells of 180 atoms, with no surface and no hydrogen of their own. A learned potential cooled each from a melt, at 10 K/ps from 1,900 to 700 K, at no pressure. r²SCAN relaxed the cells to zero pressure, though a cube keeps a shear stress of about 1 GPa, and aged them: it put a vacancy (neutral, and +2) or a proton at each O, or a hydride beside each metal atom, relaxed, undid that and relaxed again, and kept any form that was over 0.04 eV lower with no O–O or metal–metal bond. A wider search can still find lower ones. A sputtered or ALD film isn't made so, and its structure may differ.", "known_errors": "An initial-state shift can have the wrong sign beside a defect: in our first 450 or so defects, r²SCAN's hole added 0.4 to 1.0 eV at a hydroxyl, and took 0.3 to 1.0 eV from a metal with trapped electrons, 0.2 ± 0.1 from a hydride's metal and 0.1 ± 0.2 from an O beside a vacancy. Beside a charged defect that was alone, with no free carriers, the shifts would be roughly 0.2 eV higher for each positive charge and lower for each negative one, which can be 100% of them, and that isn't added. The few drawn atoms leave the zero of the shifts with a hole unsure by about 0.04 eV, or 8% of a shift of 0.5 eV. In five defects' cells, a cutoff of 600 eV or four k-points moved r²SCAN's shifts by at most 0.01 eV, or 2% of their mean size. Between gases, such shifts were within about 5% of those of PySCF with all electrons, though each metal had only two or three gases. No larger cell was tried, and no second code has repeated a film.", "lab_check": "Against hydroxyls' measured O 1s shifts in eight crystalline hydroxides and oxyhydroxides, r²SCAN's were 14% (0.16 eV) off on average, mostly too small, which passes our bar of 25%. LAK's and HSE06's were 12% off. In amorphous InGaZnO₄, ZnGa₂O₄ and ZnAl₂O₄, seven separations of O 1s from a metal's line, less the same in that metal's own oxide, were 92% (0.23 eV) off in r²SCAN, which misses that bar, though the sources themselves scatter by 0.1 to 0.3 eV. The shifts of metal–metal bonds in GaSe and InSe had the right sign and were 33% too small, but are too few for a test. No shift at a vacancy or a hydride was checked.", "series": "XPS shifts: added H atoms in amorphous In–Ga oxide (In:Ga = 1:5)", "cell": {"name": "cell 8, site 111", "atoms_with_no_defect": "In12 Ga60 O108", "side_Å": 12.98, "film's_density_g/cm³": 5.5}, "charge": "−1", "hydrogen_is": "H on metal", "atoms_within_4_Å_of_the_defect_or_described_below,_by_their_numbers_in_this_cell,_xyz_in_Å": "H 180: 0.00 0.00 0.00; Ga 45: 0.08 0.91 1.37; Ga 65: -1.33 -0.34 -1.04; O 102: -0.98 1.51 -1.63; O 120: 1.97 0.54 1.31; O 81: -0.29 -1.73 -1.73; O 126: 1.67 0.21 -1.86; O 111: -0.36 -0.64 2.44; O 156: -1.77 1.53 1.10; O 132: -2.34 -1.07 0.37; Ga 20: 2.65 -0.03 -0.33; O 174: 0.32 2.82 0.83; Ga 60: 0.72 1.86 -2.34; Ga 35: -1.32 2.81 -0.29; Ga 13: 1.51 -1.75 -2.20; Ga 24: -2.10 -1.10 2.16; O 95: 2.74 -1.93 -0.77; O 171: -2.77 -1.08 -2.17; O 105: 2.00 2.84 -1.33; O 148: -0.32 2.13 3.24", "about_this_form": ["This form came from a search for H on metal, which usually isn't the lowest at this charge: in r²SCAN a hydroxyl beside a metal–metal bond is often lower."], "atoms": [{"line": "O 1s of atom 102", "is": "the most changed O within 4 Å", "neighbours_(and_how_many_O_each_metal_has)": "Ga at 1.88 Å (5 O), Ga at 1.90 Å (5 O), Ga at 1.97 Å (4 O)", "from_the_defect_Å": 2.43, "in_the_perfect_film": "Ga at 1.88 Å (4 O), Ga at 1.90 Å (5 O), Ga at 1.91 Å (5 O)", "moved_from_there_Å": 0.24, "initial-state_shift_in_r²SCAN_eV": 0.01, "of_which_the_change_from_the_perfect_film_eV": -0.51, "shift_with_the_hole_eV": {"r²SCAN": -0.01, "LAK": -0.01, "HSE06": -0.01}}, {"line": "Ga 2p of atom 45", "is": "the nearest metal to an H on metal", "neighbours": "O at 1.94, 1.94, 1.97, 2.00 and 2.26 Å; H at 1.65 Å; nearest metal Ga at 2.89 Å", "from_the_defect_Å": 1.65, "in_the_perfect_film": "O at 1.88, 1.91, 1.92, 1.96 and 1.99 Å; nearest metal Ga at 2.88 Å", "moved_from_there_Å": 0.32, "initial-state_shift_in_r²SCAN_eV": -0.21, "of_which_the_change_from_the_perfect_film_eV": -0.52, "shift_with_the_hole_eV": {"r²SCAN": -0.41, "LAK": -0.38, "HSE06": -0.43}}], "other_atoms_within_4_Å": {"columns": "the atom (and its neighbours), its distance from the defect in Å, its initial-state shift in r²SCAN, and the change in that from the perfect film, in eV", "rows": ["Ga 65 (4 O and 1 H, was 4 O) 1.72 -0.20 -0.35", "O 120 (Ga3) 2.43 0.00 -0.39", "O 81 (Ga3) 2.46 -0.31 -0.20", "O 126 (Ga3) 2.51 -0.55 -0.07", "O 111 (Ga3) 2.55 -0.39 -0.26", "O 156 (Ga3) 2.58 -0.86 -0.44", "O 132 (InGa2) 2.60 -0.65 -0.25", "Ga 20 (4 O) 2.67 0.11 -0.04", "O 174 (Ga4) 2.95 -0.24 -0.21", "Ga 60 (5 O) 3.08 -0.25 -0.12", "Ga 35 (5 O) 3.12 -0.41 -0.20", "Ga 13 (5 O) 3.20 -0.32 0.00", "Ga 24 (4 O) 3.21 -0.37 -0.15", "O 95 (InGa2) 3.44 0.12 0.00", "O 171 (InGa2) 3.68 -0.34 -0.34", "O 105 (Ga3) 3.72 0.00 -0.05", "O 148 (Ga4) 3.89 0.47 -0.41"]}, "initial-state_shifts_in_r²SCAN_of_the_cell's_108_O": {"mean_change_from_the_perfect_film_of_the_12_within_4_Å_eV": -0.26, "greatest_eV": {"here": 0.65, "at_the_same_sites_in_the_perfect_film": 0.89}, "number_over_+0.8_eV": {"here": 0, "at_the_same_sites_in_the_perfect_film": 1}}, "rough_addition_to_the_shifts_beside_the_defect_if_it_were_alone,_with_no_background_or_free_carriers,_as_a_point_charge_in_the_film's_calculated_static_permittivity_eV": -0.22, "mean_seconds_for_one_hole_on_16_vCPUs,_with_the_last_two_starting_from_r²SCAN's_orbitals": {"the start in PBEsol": 329, "r²SCAN": 595, "LAK": 679, "HSE06": 3456}, "run_times": ["r²SCAN ground state, with core levels and field gradients, in VASP, 2 runs (180 to 181 atoms): 735 to 1,036 s each on 16 vCPUs (AMD EPYC, Intel Xeon).", "single points with a core hole in r²SCAN, then LAK, then HSE06, in VASP, 2 runs (181 atoms): 4,104 to 6,018 s each on 16 vCPUs (AMD EPYC).", "LAK ground state, with core levels and field gradients, in VASP (181 atoms): 883 s on 16 vCPUs (AMD EPYC).", "HSE06 ground state, with core levels and field gradients, in VASP (181 atoms): 3,964 s on 16 vCPUs (Intel Xeon)."]}